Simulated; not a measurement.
{"material": "amorphous SiO₂/largely crystalline HfO₂ with an oxide layer of 50% La and 50% Nb, at 10.9×10¹⁴ cations/cm²", "family": "thinner and thicker dipole layers between amorphous silica and largely crystalline hafnia", "design": {"dopant": "La", "codopant": "Nb", "share": 50, "cations": 12}, "added_cations_1e14_per_cm2": {"La": 5.44, "Nb": 5.44}, "method": "Learned potentials made this structure. NEP89 quenched the two films, and PET-MAD relaxed them, and then, with every mass set to 25 u, melted the middle of the stack at 5000 K, held it at 3200 K for 4.5 ps, cooled it to 1400 K in 9 ps and then to 100 K, and relaxed it. r²SCAN at 500 eV (PAW, Γ point, dipole correction) then relaxed it for up to 12 steps, towards 0.12 eV/Å. Atoms tagged 0 stayed where the potentials put them, and those tagged 2 moved as one body. The undoped stacks' and crystalline oxides' values were calculated beforehand in the DFT code, with the same PAW files. A threshold shift is the vacuum step of a blank, which is the same stack with a layer of HfO₂, less this stack's. The blank's layer has as many cations as this one. What HSE06 adds to the blank is taken from a blank with eight. No cell was tested for whether bonds still join the silica to the hafnia.", "check_against_measurements": "At this dose the method failed its check. With La, Al and Y, mean shifts from the blank were 0.37 V off, where predicting no shift gives 0.29, though the three came out in the measured order. From the stack with no layer, which wasn't the check's zero, they were 0.20 V off. The measured values were interpolated or scaled from other doses, and the other elements and quantities are unchecked at this one. Measured with La alone, in other stacks: −55 mV for each 10¹⁴/cm² (Suarez-Segovia et al., IEEE Electron Device Letters), and −0.35 V from a cap of unknown dose (Sato et al., VLSI Symposium 2008). No measured shift was compared for Nb.", "limits": "There is no silicon channel, gate metal or fixed charge, and the layer was put at the interface by hand. The potentials have no explicit long-range electrostatics. PET-MAD's energies favour large dipoles more than r²SCAN's do, so it probably exaggerates differences between layers. The slab's free faces can set its gap. The melt's height is fixed by an assumed volume for each oxide, which the added thickness mostly repeats.", "note": "This is one small glass. Its step scatters from glass to glass by 0.6 to 1.2 V, depending on the layer, so only the mean of many is a prediction. A state's shares are as the DFT code divides it among the atoms, and another division would give other shares.", "zero_of_the_shifts": "The blank only adds HfO₂ to HfO₂, which should shift nothing, yet its vacuum step lies 0.41 ± 0.05 V from that of the stack with no layer, for an unknown cause. So the zero of these shifts is unsure by about that much, and those from the blank were mostly more negative than the measured ones.", "threshold_shift_of_all_cells_V": {"mean": -0.447, "standard_error": 0.075, "cells": 128, "mean_from_the_stack_with_no_layer": -0.037}, "r2SCAN": {"vacuum_step_hafnia_less_silica_eV": -1.202, "slab_gap_eV": 3.581, "highest_filled_state_shares": {"O": 0.95, "Si": 0.0, "Hf": 0.04, "Nb": 0.0, "La": 0.01}, "lowest_empty_state_shares": {"O": 0.32, "Si": 0.0, "Hf": 0.03, "Nb": 0.58, "La": 0.07}, "threshold_shift_V": -0.869, "largest_force_left_eV_per_angstrom": 0.118, "dopants": {"La": {"effective_coordination_number": 5.59, "oxygen_bond_angstrom": 2.432, "share_of_its_oxygens_on_Si": 0.38, "share_of_its_oxygens_on_Hf": 0.47}, "Nb": {"effective_coordination_number": 4.94, "oxygen_bond_angstrom": 1.935, "share_of_its_oxygens_on_Si": 0.04, "share_of_its_oxygens_on_Hf": 0.71}}, "Si_O_Si_bridges": 43, "oxygens_on_one_Si": 10, "O_O_bonds": 0}, "structure_from_the_learned_potentials": {"cell_angstrom": [10.5, 10.5, 31.0], "elements": "O O O Si O O Si Si O O O O O O Si O O Si Si O O O Si O O Si Si Si Si O O O Si Si O O O O O O O O O Si O Si O O O O O O Si Si Si O Si O Si O Si O O Si O Si Si O O O O O O O Hf Hf O O O Hf O O O Hf O Hf Hf O O O O Hf O Hf O O Hf O Hf O Hf O O Hf O Hf O O O O O O Hf O O O O Hf Hf Hf O O O O O Hf O Hf O O O Hf Hf Hf O O Hf O Hf O O O O O O O Nb O O O O O O O O O O O La La O Nb La La Nb O O Nb La O O Nb O O Nb O O O La O", "tags": "010101000100110001111001111100000010100001110011001100111000000011110011212111122111122221111111211112222122122221112211222111121211211221221121111111111111111111111111111111111111", "positions_angstrom": [[1.491, 1.993, 8.72], [2.796, 4.661, 9.945], [9.067, 2.102, 5.214], [6.484, 1.429, 12.781], [9.126, 8.83, 7.372], [1.934, 5.577, 12.823], [10.117, 4.784, 8.096], [3.852, 3.66, 6.383], [1.049, 8.034, 7.439], [7.845, 4.473, 10.674], [8.272, 7.332, 5.372], [5.706, 0.946, 7.941], [7.1, 2.16, 9.615], [10.464, 10.37, 8.803], [5.2, 6.271, 6.998], [8.322, 10.027, 5.177], [3.523, 3.583, 7.943], [0.324, 1.204, 9.632], [4.98, 2.799, 15.196], [1.004, 9.473, 12.83], [6.827, 6.077, 12.581], [2.605, 4.09, 5.471], [10.39, 8.672, 8.374], [3.768, 9.892, 10.235], [3.38, 7.259, 10.386], [8.153, 2.851, 10.617], [8.044, 8.551, 10.236], [3.999, 5.822, 9.818], [1.323, 4.971, 5.846], [8.034, 4.657, 5.568], [4.728, 7.453, 5.992], [4.507, 6.543, 8.445], [7.152, 0.854, 8.692], [3.943, 8.838, 6.288], [1.445, 8.535, 9.662], [4.949, 4.838, 6.294], [10.325, 5.001, 9.662], [9.481, 3.463, 7.392], [6.614, 1.457, 5.496], [8.233, 0.871, 7.473], [0.058, 4.29, 5.106], [7.399, 9.898, 9.494], [5.613, 2.52, 13.672], [3.04, 8.675, 9.422], [1.112, 4.947, 7.474], [1.286, 8.006, 5.826], [0.997, 0.906, 11.063], [3.613, 2.126, 10.243], [4.82, 10.1, 5.861], [6.773, 6.34, 7.259], [10.057, 6.775, 13.33], [9.515, 8.029, 9.666], [9.26, 3.594, 5.775], [5.319, 1.043, 6.351], [2.737, 3.052, 9.232], [7.056, 0.175, 13.562], [3.961, 0.776, 11.079], [9.29, 6.03, 7.457], [9.034, 8.709, 5.747], [0.013, 8.662, 5.098], [8.076, 6.075, 6.375], [2.578, 8.879, 5.438], [1.52, 6.485, 5.349], [8.101, 0.973, 5.85], [5.514, 0.812, 11.592], [6.824, 5.752, 10.998], [1.49, 0.479, 12.556], [3.705, 3.744, 15.333], [3.565, 8.89, 7.867], [4.25, 2.17, 5.955], [3.122, 0.632, 12.452], [9.577, 2.235, 10.097], [6.96, 5.213, 25.196], [9.776, 4.599, 20.477], [4.248, 5.45, 25.296], [4.036, 9.878, 21.305], [1.309, 5.947, 15.942], [10.055, 0.218, 15.589], [9.386, 1.312, 17.895], [4.365, 1.547, 25.335], [8.272, 0.098, 25.338], [0.68, 3.055, 17.022], [5.742, 7.344, 17.35], [7.127, 8.597, 21.345], [8.613, 3.685, 17.952], [7.03, 7.14, 24.509], [1.466, 3.406, 23.726], [5.327, 7.163, 25.728], [0.046, 3.33, 25.315], [6.159, 10.449, 21.86], [7.29, 5.541, 19.338], [7.682, 2.174, 16.994], [0.993, 6.89, 19.598], [9.346, 9.871, 17.284], [8.338, 1.233, 22.902], [8.764, 2.273, 20.218], [9.623, 8.921, 25.131], [0.483, 7.069, 22.073], [2.722, 2.331, 20.4], [1.465, 4.087, 19.301], [0.005, 8.445, 20.687], [8.089, 7.898, 25.902], [8.376, 6.023, 23.364], [9.239, 4.95, 24.889], [5.756, 1.797, 23.902], [0.025, 2.162, 15.312], [2.779, 1.957, 24.253], [4.959, 5.237, 23.481], [0.614, 9.948, 21.854], [2.394, 4.863, 24.732], [3.043, 10.339, 25.495], [8.548, 8.854, 23.42], [6.45, 3.719, 23.747], [2.836, 6.046, 22.073], [3.383, 9.278, 23.16], [7.346, 0.016, 16.769], [10.322, 6.61, 25.375], [4.238, 8.777, 24.965], [4.594, 5.473, 21.355], [9.791, 0.958, 21.397], [4.696, 3.498, 25.81], [5.556, 10.358, 25.455], [8.084, 3.137, 24.794], [8.734, 9.892, 20.659], [6.974, 3.982, 21.898], [8.156, 5.571, 21.233], [1.886, 3.581, 21.784], [9.45, 1.642, 24.672], [0.702, 1.71, 19.997], [0.271, 0.192, 25.282], [6.36, 6.664, 21.668], [4.203, 7.856, 18.765], [6.892, 10.457, 23.829], [1.129, 5.408, 21.008], [4.392, 0.917, 19.924], [2.942, 7.19, 25.191], [1.752, 0.061, 23.762], [10.404, 8.325, 16.215], [1.358, 6.668, 23.984], [5.863, 8.611, 23.562], [0.344, 1.694, 23.145], [0.167, 4.928, 23.288], [0.9, 8.637, 24.098], [5.583, 8.696, 20.132], [7.737, 5.698, 16.059], [8.105, 8.218, 17.697], [6.299, 8.831, 16.298], [4.626, 9.704, 17.678], [6.294, 3.419, 15.941], [2.641, 7.358, 17.522], [4.674, 1.401, 15.994], [8.699, 7.437, 20.676], [8.175, 8.861, 11.811], [10.256, 4.045, 14.24], [7.455, 8.266, 14.902], [5.309, 5.277, 10.581], [5.011, 8.963, 15.018], [3.093, 2.215, 18.236], [6.478, 2.023, 20.664], [0.82, 6.589, 10.956], [2.98, 8.832, 20.066], [4.525, 1.051, 17.881], [2.695, 4.486, 17.28], [7.739, 4.466, 14.2], [0.775, 7.398, 17.612], [8.564, 2.43, 15.211], [2.795, 0.917, 21.849], [7.992, 6.302, 17.764], [6.069, 8.603, 13.021], [9.864, 6.084, 17.836], [7.106, 7.171, 10.188], [0.738, 5.628, 14.18], [0.971, 1.524, 13.676], [4.429, 3.515, 20.87], [10.165, 3.086, 18.924], [7.705, 2.367, 12.136], [6.116, 1.979, 18.324], [4.14, 6.007, 19.497], [9.516, 9.146, 13.861], [0.186, 9.049, 18.635]]}, "structure_after_r2SCAN": {"cell_angstrom": [10.5, 10.5, 31.0], "elements": "O O O Si O O Si Si O O O O O O Si O O Si Si O O O Si O O Si Si Si Si O O O Si Si O O O O O O O O O Si O Si O O O O O O Si Si Si O Si O Si O Si O O Si O Si Si O O O O O O O Hf Hf O O O Hf O O O Hf O Hf Hf O O O O Hf O Hf O O Hf O Hf O Hf O O Hf O Hf O O O O O O Hf O O O O Hf Hf Hf O O O O O Hf O Hf O O O Hf Hf Hf O O Hf O Hf O O O O O O O Nb O O O O O O O O O O O La La O Nb La La Nb O O Nb La O O Nb O O Nb O O O La O", "tags": "010101000100110001111001111100000010100001110011001100111000000011110011212111122111122221111111211112222122122221112211222111121211211221221121111111111111111111111111111111111111", "positions_angstrom": [[1.491, 1.993, 8.72], [2.791, 4.64, 9.942], [9.067, 2.102, 5.214], [6.471, 1.342, 12.692], [9.126, 8.83, 7.372], [1.93, 5.486, 12.774], [10.117, 4.784, 8.096], [3.852, 3.66, 6.383], [1.049, 8.034, 7.439], [7.862, 4.44, 10.712], [8.272, 7.332, 5.372], [5.706, 0.946, 7.941], [7.131, 2.188, 9.57], [10.473, 10.361, 8.767], [5.2, 6.271, 6.998], [8.322, 10.027, 5.177], [3.523, 3.583, 7.943], [0.346, 1.174, 9.614], [4.922, 2.639, 15.061], [1.05, 9.281, 12.68], [6.776, 6.051, 12.529], [2.605, 4.09, 5.471], [10.39, 8.672, 8.374], [3.788, 9.849, 10.198], [3.387, 7.228, 10.385], [8.185, 2.823, 10.602], [8.031, 8.526, 10.195], [3.996, 5.791, 9.802], [1.323, 4.971, 5.846], [8.034, 4.657, 5.568], [4.728, 7.453, 5.992], [4.507, 6.543, 8.445], [7.152, 0.854, 8.692], [3.943, 8.838, 6.288], [1.449, 8.521, 9.647], [4.949, 4.838, 6.294], [10.315, 4.987, 9.661], [9.481, 3.463, 7.392], [6.614, 1.457, 5.496], [8.233, 0.871, 7.473], [0.058, 4.29, 5.106], [7.395, 9.887, 9.472], [5.578, 2.452, 13.53], [3.042, 8.642, 9.41], [1.112, 4.947, 7.474], [1.286, 8.006, 5.826], [1.05, 0.813, 11.006], [3.606, 2.099, 10.228], [4.82, 10.1, 5.861], [6.773, 6.34, 7.259], [10.021, 6.626, 13.223], [9.512, 8.026, 9.652], [9.26, 3.594, 5.775], [5.319, 1.043, 6.351], [2.734, 3.043, 9.231], [6.978, 0.088, 13.504], [3.968, 0.735, 11.032], [9.29, 6.03, 7.457], [9.034, 8.709, 5.747], [0.013, 8.662, 5.098], [8.076, 6.075, 6.375], [2.578, 8.879, 5.438], [1.52, 6.485, 5.349], [8.101, 0.973, 5.85], [5.537, 0.772, 11.464], [6.822, 5.721, 10.955], [1.524, 0.304, 12.474], [3.643, 3.574, 15.207], [3.565, 8.89, 7.867], [4.25, 2.17, 5.955], [3.155, 0.525, 12.413], [9.611, 2.198, 10.111], [6.892, 4.919, 24.964], [9.738, 4.334, 20.244], [4.18, 5.156, 25.064], [3.971, 9.586, 21.085], [1.186, 5.699, 15.862], [9.996, 0.059, 15.485], [9.311, 1.112, 17.755], [4.297, 1.253, 25.103], [8.204, -0.196, 25.106], [0.606, 2.859, 16.873], [5.733, 7.092, 17.189], [7.073, 8.312, 21.103], [8.552, 3.487, 17.777], [6.962, 6.846, 24.278], [1.398, 3.112, 23.495], [5.258, 6.869, 25.497], [-0.022, 3.036, 25.083], [6.086, 10.15, 21.632], [7.177, 5.271, 19.158], [7.612, 1.987, 16.839], [0.962, 6.632, 19.369], [9.277, 9.67, 17.168], [8.264, 0.938, 22.673], [8.685, 2.026, 20.044], [9.554, 8.626, 24.899], [0.436, 6.776, 21.84], [2.656, 2.039, 20.192], [1.438, 3.845, 19.103], [-0.052, 8.163, 20.477], [8.021, 7.604, 25.67], [8.307, 5.729, 23.133], [9.17, 4.656, 24.658], [5.687, 1.502, 23.67], [-0.045, 1.996, 15.172], [2.711, 1.662, 24.022], [4.89, 4.943, 23.249], [0.549, 9.667, 21.629], [2.326, 4.568, 24.501], [2.975, 10.045, 25.263], [8.479, 8.559, 23.189], [6.382, 3.424, 23.516], [2.821, 5.751, 21.8], [3.309, 8.98, 22.93], [7.276, -0.171, 16.641], [10.253, 6.316, 25.144], [4.17, 8.482, 24.733], [4.578, 5.181, 21.1], [9.725, 0.686, 21.168], [4.627, 3.203, 25.578], [5.488, 10.063, 25.224], [8.015, 2.843, 24.562], [8.668, 9.621, 20.424], [6.888, 3.712, 21.668], [8.105, 5.285, 21.019], [1.828, 3.299, 21.566], [9.382, 1.348, 24.44], [0.638, 1.475, 19.79], [0.202, -0.102, 25.051], [6.318, 6.39, 21.462], [4.127, 7.601, 18.545], [6.824, 10.163, 23.598], [1.107, 5.133, 20.777], [4.322, 0.619, 19.7], [2.873, 6.896, 24.959], [1.684, -0.234, 23.53], [10.305, 8.135, 16.049], [1.29, 6.373, 23.752], [5.795, 8.317, 23.33], [0.27, 1.411, 22.912], [0.094, 4.635, 23.058], [0.832, 8.342, 23.866], [5.497, 8.385, 19.928], [7.665, 5.529, 15.906], [7.999, 8.053, 17.583], [6.256, 8.644, 16.178], [4.601, 9.461, 17.483], [6.224, 3.251, 15.828], [2.588, 7.124, 17.291], [4.635, 1.199, 15.79], [8.64, 7.144, 20.441], [8.156, 8.822, 11.765], [10.217, 3.854, 14.058], [7.431, 8.165, 14.771], [5.324, 5.219, 10.511], [4.946, 8.729, 14.898], [3.032, 1.973, 18.032], [6.414, 1.721, 20.474], [0.825, 6.597, 10.958], [2.907, 8.555, 19.843], [4.466, 0.822, 17.677], [2.722, 4.338, 17.184], [7.665, 4.308, 14.069], [0.699, 7.174, 17.421], [8.499, 2.269, 15.066], [2.733, 0.625, 21.627], [7.855, 6.123, 17.619], [5.994, 8.504, 12.924], [9.731, 5.935, 17.683], [7.1, 7.137, 10.136], [0.678, 5.45, 14.071], [0.949, 1.303, 13.598], [4.365, 3.237, 20.63], [10.108, 2.864, 18.727], [7.722, 2.269, 12.089], [6.029, 1.779, 18.142], [4.074, 5.719, 19.228], [9.521, 9.025, 13.77], [0.14, 8.829, 18.461]]}, "run_times": ["melt and quench of 2 cells with the learned potential PET-MAD, 64 runs (180 atoms): 2,250 to 5,180 s each on 4 vCPUs (AMD EPYC, Intel Xeon).", "r²SCAN relaxation, 128 runs (180 atoms): 137 to 967 s each on 16 vCPUs (AMD EPYC, Intel Xeon).", "HSE06 single point, 4 runs (180 atoms): 591 to 1,078 s each on 16 vCPUs (AMD EPYC, Intel Xeon)."]}